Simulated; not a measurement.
{"molecule": "Hf(CF3)(OMe)3", "what": "The cross section and rate for the ionisation of trimethoxo(trifluoromethyl)hafnium by electrons, with its polarisability, in the gas", "formula": "C4H9F3HfO3", "ligands": {"CF3": "trifluoromethyl", "OMe": "methoxo"}, "about": "Each species is calculated as one molecule in vacuum, in its lowest form found. Molecules are chosen to fill series, and some have never been made.", "series": ["The ions of M(CF3)(OMe)3, in the gas", "The ions of Hf(OMe)3X, in the gas", "The ions of Hf(CF3)X3, in the gas", "The ions of Hf(CF3)₄₋ₙ(OMe)ₙ, in the gas"], "method": {"structure": "The lowest form found of the neutral, a singlet, from starts that the learned potential OrbMol-v2 proposed. It was relaxed in ωB97X-D3(BJ), in PySCF.", "cross_section": "The binary-encounter-Bethe (BEB) model of Kim and Rudd (Phys. Rev. A 50, 3954), a formula with no fitted constant, on the binding and kinetic energies of Hartree–Fock orbitals from PySCF 2.15.1. Those are in def2-TZVP. The level with the largest share (99%) of the orbital that ωB97X-D3(BJ)'s ion lacks is moved to ωB97M-V's vertical ionisation energy, as is any that lies above that, and the others keep Hartree–Fock's energies, which are often too deep. The rates depend strongly on those levels, so they're rougher than the peak. It's the total over all the ions that a collision gives, but leaves out excitation followed by autoionisation. Orbitals of like energies are listed together. Atoms beyond Ne have that basis uncontracted, and SBKJC core potentials, after Huo and Kim (Chem. Phys. Lett. 319, 576). Ionisation from those cores is left out.", "on_G₀W₀'s_levels": "The same sum, on ωB97X-D3(BJ)'s orbitals in that basis, with their binding energies from PySCF's G₀W₀ (density-fitted, by analytic continuation), and with no level moved. Each estimates a band of the photoelectron spectrum, without spin–orbit coupling, though beyond about 20 eV a real band often breaks up into satellites. Levels that DFT puts deeper than 40 eV only keep DFT's energies, and are marked so. A level's make-up is Löwdin's, in the free atoms' orbitals.", "dipole_and_polarisability": "ωB97M-V without its VV10 term, in PySCF, with all electrons in x2c-TZVPPall and diffuse functions. The polarisability is the electronic part alone, from the dipole in small static fields."}, "checks_against_measurements": ["On 1 measured peak cross section of a transition metal's compound, BEB on Hartree–Fock's levels is off by 0.30 Å² (2.0%), but that is too few to judge. BEB on G₀W₀'s levels is off by 9.7%.", "The rates, and the cross sections away from the peak, aren't checked.", "On 23 measured first photoelectron bands of transition metals' compounds (mostly closed shells), G₀W₀ is off by a mean of 0.25 eV (2.6%) and at most 0.7 eV, which passes the limit of 5% that was set beforehand. Their deeper levels aren't checked.", "On 16 measured polarisabilities (of hydrides, halides, three metallocenes and OsO4), ωB97M-V is off by a mean of 0.31 Å³ (3.6%), which passes the limit of 6% that was set beforehand, as do its trends. It had no case like this one, so this counts as unchecked."], "doubts": ["Some of these results are doubtful; see the notes after them."], "vertical_ionisation_energy_eV": {"ωB97M-V": 10.22, "PBE0-D3(BJ)": 9.68, "r²SCAN-D4": 9.14, "B2GP-PLYP-D3(BJ)": 10.12}, "Hartree–Fock_orbitals_[binding_eV,kinetic_eV,electrons]": [[11.9, 60.7, 2, "moved to the ionisation energy"], [12.2, 53.6, 2], [12.5, 50.0, 6], [13.0, 46.2, 4], [16.5, 93.8, 2], [16.8, 77.3, 4], [16.9, 54.6, 4], [17.1, 35.9, 6], [17.2, 38.3, 2], [17.5, 44.6, 4], [17.7, 50.2, 2], [18.1, 84.1, 4], [20.5, 65.9, 2], [20.8, 75.1, 4], [24.9, 77.5, 2], [25.0, 44.2, 6], [35.9, 71.2, 6], [43.0, 105.7, 4], [45.4, 67.9, 4], [46.0, 43.3, 4], [82.1, 33.1, 2], [308.1, 436.2, 8], [559.3, 794.4, 6], [715.5, 1013.4, 6]], "BEB_cross_section_Å²": {"12 eV": 0.148, "15 eV": 1.25, "20 eV": 4.27, "30 eV": 10.6, "50 eV": 17.0, "70 eV": 19.3, "100 eV": 20.0, "200 eV": 17.3, "500 eV": 10.9, "1000 eV": 6.79}, "its_peak": {"eV": 96, "Å²": 20.0}, "BEB_rate_coefficient_for_Maxwellian_electrons_m³_per_s": {"kT = 2 eV": {"value": 1.8e-16, "with_the_methods'_highest_and_lowest_ionisation_energies": [1.8e-16, 2.5e-16]}, "kT = 3 eV": {"value": 1.9e-15, "with_the_methods'_highest_and_lowest_ionisation_energies": [1.9e-15, 2.2e-15]}, "kT = 5 eV": {"value": 1.6e-14, "with_the_methods'_highest_and_lowest_ionisation_energies": [1.6e-14, 1.7e-14]}, "kT = 10 eV": {"value": 1e-13, "with_the_methods'_highest_and_lowest_ionisation_energies": [1e-13, 1.1e-13]}}, "on_G₀W₀'s_levels": {"G₀W₀_levels_[binding_eV,kinetic_eV,electrons,make-up]": [[10.4, 65.7, 2, "38% F 2p, 24% C 2p"], [10.7, 57.6, 2, "75% O 2p"], [11.2, 53.0, 6, "64% O 2p"], [11.7, 48.4, 4, "54% O 2p"], [14.0, 95.8, 2, "100% F 2p"], [14.6, 91.2, 4, "98% F 2p"], [15.6, 39.7, 4, "42% C 2p, 32% O 2p"], [15.6, 84.7, 4, "99% F 2p"], [15.7, 34.3, 8, "46% C 2p, 26% O 2p"], [16.0, 48.7, 6, "48% O 2p, 26% C 2p"], [17.8, 61.2, 2, "64% F 2p, 26% C 2p"], [18.6, 76.7, 4, "76% F 2p"], [22.0, 82.3, 2, "58% F 2p, 20% C 2s"], [22.3, 46.1, 6, "36% C 2s, 31% H 1s"], [30.5, 71.5, 6, "63% O 2s"], [36.7, 106.2, 4, "84% F 2s"], [39.1, 90.7, 2, "71% F 2s"], [41.4, 43.1, 6, "94% Hf 5p", "DFT's"], [73.4, 33.5, 2, "97% Hf 5s", "DFT's"], [281.9, 435.7, 8, "99% C 1s", "DFT's"], [523.0, 793.8, 6, "100% O 1s", "DFT's"], [673.7, 1012.8, 6, "100% F 1s", "DFT's"]], "BEB_cross_section_Å²": {"12 eV": 0.446, "15 eV": 2.07, "20 eV": 6.48, "30 eV": 13.8, "50 eV": 20.8, "70 eV": 23.2, "100 eV": 23.6, "200 eV": 20.0, "500 eV": 12.5, "1000 eV": 7.73}, "its_peak": {"eV": 90, "Å²": 23.7}, "BEB_rate_coefficient_for_Maxwellian_electrons_m³_per_s": {"kT = 2 eV": 3.2e-16, "kT = 3 eV": 3.1e-15, "kT = 5 eV": 2.3e-14, "kT = 10 eV": 1.4e-13}, "agreement": "Its first level, at 10.39 eV, is 2% above ωB97M-V's vertical ionisation energy. Its peak is 18% above that on Hartree–Fock's levels, and its rate at kT = 3 eV is 63% above theirs."}, "in_ωB97M-V": {"dipole_moment_D": 5.18, "mean_polarisability_Å³": 16.2}, "atoms_in_ωB97X-D3(BJ)_Å": "Hf 0.000 0.000 0.000; F 2.987 -0.252 0.872; C 1.922 -1.098 0.699; F 1.771 -1.742 1.899; F 2.359 -2.057 -0.177; C 0.754 1.424 -2.893; O 0.482 0.801 -1.670; H 1.765 1.153 -3.239; H 0.026 1.108 -3.660; H 0.703 2.521 -2.790; C -2.381 -2.281 -0.304; O -1.333 -1.365 -0.155; H -2.029 -3.301 -0.079; H -3.210 -2.038 0.382; H -2.766 -2.265 -1.338; C -0.677 2.215 2.366; O -0.354 1.266 1.390; H -0.646 3.234 1.944; H -1.689 2.031 2.766; H 0.042 2.160 3.200", "notes_on_the_results": {"doubts": ["ωB97M-V probably spreads the hole over the fluorines too widely. For 112 smaller fluorides where r²SCAN is similarly low, its vertical ionisation energy was a median 0.31 eV (2%) below CCSD(T)'s, and mostly 0.1 to 0.5 eV."]}, "run_times": ["ωB97X-D3(BJ) relaxations of a neutral species, with its vibrations, and its single points in four functionals and with spin–orbit coupling, and its ions at that structure, its Hartree–Fock orbitals and its dipole in small fields, in PySCF (20 atoms): 1,484 s on 16 vCPUs (Intel Xeon).", "ωB97X-D3(BJ) single points of a neutral and its cation, with the neutral's Hartree–Fock orbitals and G0W0 levels, in PySCF (20 atoms): 290 s on 16 vCPUs (Intel Xeon)."]}